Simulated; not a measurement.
{"material": "CaBi₂ on Ge(001)", "family": "metallic compounds on silicon and germanium", "design": {"semiconductor": "Ge", "face": "(001)", "contact": "CaBi2"}, "name": "CaBi₂ on Ge(001)", "semiconductor": "Ge", "semiconductor_face": "(001)", "contact": "CaBi2", "contact_structure": "relaxed from COD 7226121", "contact_space_group": "Cmcm", "spin": "none, so any magnetic order is left out", "terminating_element": null, "segregated_element": null, "method": "Periodic cells of alternating semiconductor and contact, each with two interfaces and its own orientation of the contact, which takes the strain. The learned potential PET-MAD chose each cell's endings and arrangement. Our DFT code then relaxed all but the semiconductor's middle in r²SCAN (PAW, 480 eV). A barrier joins r²SCAN's Fermi level to the bulk's HSE06 band edges through the electrostatic potential in that middle, with spin–orbit coupling in the valence edge. It and the interface energy are means of the cell's two interfaces. The interface energy is against the bulk semiconductor and the strained contact, whose strain energy is the learned potential's, at the chemical potentials given, which are in the middle of any range that is left free, and against the pure element for any added atoms. That with no reservoir has each cell at the potentials that favour it least, of those that the two crystals allow. A relaxation has settled once its forces are under 0.12 eV/Å and the next step promises under 0.03 eV, or once they are under 0.35 eV/Å and two steps have gained under 0.03 eV.", "check_against_measurements": {"summary": "This method failed its comparison with measurements on such contacts. Against published barriers of 12 compound contacts on Si and Ge, half of them sputtered nitrides and most with one reading, it was 0.30 eV off (root mean square). The difference between two contacts was 0.36 eV off, which is worse than the 0.26 eV of predicting none, and had the right sign in only 7 of 18 pairs that differ by 0.2 eV or more. Three of the nitrides, including the worst miss, had an amorphous layer at the interface, which the calculation lacks, but it fails without them too. SiGe and interface energies are unchecked. So these values are this method's, and aren't known to be a real contact's.", "properties": {}}, "known_limit": "In the comparison with measurements, six of the seven contacts on Ge whose electron barriers were calculated under 0.35 eV measure 0.49 to 0.60 eV. So a low calculated electron barrier on Ge, or a high one for holes, is probably not a real contact's.", "notes": ["every interface is clean and at 0 K; the search lets the outer 3 to 4 Å of each crystal mix, which for a reactive metal can take up most or all of the contact, as that may be only 11 Å thick", "the search is short and can miss the lowest arrangement, and the barriers have no image lowering or band bending", "the k-mesh is shifted to leave out the zone's centre, so states at a band's very edge aren't sampled; a negative barrier means that the Fermi level lies in the band, and its size is rough", "VASP supplied the band edges' small steps from the k-mesh to the true extrema, and the spin–orbit shift"], "caution": "Some of these results are doubtful; see the notes after them.", "electron_barrier_eV": 0.32, "hole_barrier_eV": 0.33, "hse06_band_gap_eV": 0.65, "interface_energy_J_per_m2": 0.09, "interface_energy_with_no_reservoir_J_per_m2": 0.79, "values_are": "means over the cells", "cells_without_a_result": 0, "barrier_standard_error_eV": 0.16, "barrier_standard_error_is": "from the difference between a cell's two interfaces", "chemical_potentials_against_the_elements_eV": {"Ge": 0.0, "Ca": -0.93, "Bi": -0.46}, "cells": [{"contact_face": "(110)", "contact_strains_percent": [-0.2, -0.9], "area_angstrom2": 80.5, "formula": "Bi24Ca19Ge80", "electron_barrier_eV": 0.26, "hole_barrier_eV": 0.4, "interface_energy_J_per_m2": 0.13, "rough_electron_barriers_at_the_semiconductors_upper_and_lower_faces_from_the_field_in_its_middle_eV": [0.08, 0.43], "k_mesh": [4, 4, 1], "largest_force_eV_per_angstrom": 0.07, "relaxation_settled": true, "thickest_mixed_layer_angstrom": 0.0, "contact_atoms": 43, "contact_atoms_over_3.6_angstrom_from_the_semiconductors": 29, "structure_from_the_learned_potential": {"lattice_angstrom": [[4.013, 8.027, 0.0], [-8.027, 4.013, 0.0], [-4.659, -1.007, 39.916]], "species": ["Bi", "Bi", "Bi", "Bi", "Bi", "Ca", "Ca", "Bi", "Ca", "Ca", "Ca", "Ge", "Ge", "Ge", "Ge", "Ge", "Ge", "Ge", "Ge", "Ge", "Ge", "Ge", "Ge", "Ge", "Ge", "Ge", "Ge", "Ge", "Ge", "Ge", "Ge", "Ge", "Ge", "Ge", "Ge", "Ge", "Ge", "Ge", "Ge", "Ge", "Ge", "Ge", "Ge", "Ge", "Ge", "Ge", "Ge", "Ge", "Ge", "Ge", "Ge", "Ge", "Ge", "Ge", "Ge", "Ge", "Ge", "Ge", "Ge", "Ge", "Ge", "Ge", "Ge", "Ge", "Ge", "Ge", "Ge", "Ge", "Ge", "Ge", "Ge", "Ge", "Ge", "Ge", "Ge", "Ge", "Ge", "Ge", "Ge", "Ge", "Ge", "Ge", "Ge", "Ge", "Ge", "Ge", "Ge", "Ge", "Ge", "Ge", "Ge", "Ca", "Ca", "Ca", "Ca", "Bi", "Ca", "Ca", "Bi", "Bi", "Bi", "Bi", "Bi", "Bi", "Bi", "Ca", "Ca", "Ca", "Ca", "Bi", "Bi", "Bi", "Bi", "Bi", "Bi", "Bi", "Bi", "Ca", "Ca", "Ca", "Ca", "Bi", "Bi"], "cartesian_positions_angstrom": [[-1.413, 9.272, -16.216], [2.662, 7.109, -16.182], [-4.34, 8.162, -15.601], [-0.291, 6.298, -15.531], [-3.746, 4.91, -14.104], [1.206, 9.375, -14.243], [-6.764, 3.502, -14.08], [0.203, 2.481, -13.866], [-2.124, 7.751, -13.171], [2.007, 5.046, -13.029], [-1.638, 4.1, -11.918], [-4.138, 6.441, -11.579], [-0.046, 9.35, -11.475], [-3.968, 10.603, -11.442], [0.038, 1.206, -11.357], [0.018, 6.668, -11.33], [-5.996, 5.926, -10.048], [-1.989, 10.028, -10.012], [-2.052, 1.789, -9.998], [-2.111, 6.212, -9.961], [2.043, 6.154, -9.945], [1.982, 4.003, -8.665], [-2.003, 4.004, -8.661], [-5.896, 3.99, -8.544], [-2.105, 8.113, -8.453], [2.028, 8.013, -8.369], [-0.002, 4.015, -7.193], [-3.939, 4.004, -7.114], [-4.114, 8.038, -7.095], [-7.928, 4.021, -7.088], [-0.048, 8.03, -7.064], [0.007, 10.04, -5.667], [-4.012, 6.019, -5.688], [-4.019, 10.04, -5.672], [0.012, 2.032, -5.698], [-0.011, 5.995, -5.693], [2.007, 6.02, -4.257], [-2.007, 2.007, -4.257], [-2.007, 6.02, -4.257], [-2.007, 10.033, -4.257], [-6.02, 6.02, -4.257], [2.007, 8.027, -2.838], [-2.007, 4.013, -2.838], [-2.007, 8.027, -2.838], [-6.02, 4.013, -2.838], [-6.02, 8.027, -2.838], [-4.013, 8.027, -1.419], [0.0, 0.0, -1.419], [0.0, 4.013, -1.419], [0.0, 8.027, -1.419], [-4.013, 4.013, -1.419], [-4.013, 10.033, 0.0], [0.0, 2.007, 0.0], [0.0, 6.02, 0.0], [0.0, 10.033, 0.0], [-4.013, 6.02, 0.0], [-2.007, 6.02, 1.419], [-2.007, 10.033, 1.419], [-6.02, 6.02, 1.419], [2.007, 6.02, 1.419], [-2.007, 2.007, 1.419], [-2.007, 8.027, 2.838], [-6.02, 4.013, 2.838], [-6.02, 8.027, 2.838], [2.007, 8.027, 2.838], [-2.007, 4.013, 2.838], [0.0, 4.013, 4.257], [0.0, 8.027, 4.257], [-4.013, 4.013, 4.257], [-4.013, 8.027, 4.257], [0.0, 0.0, 4.257], [-0.074, 6.028, 5.698], [0.02, 10.025, 5.646], [-3.986, 6.022, 5.728], [-4.087, 10.036, 5.678], [0.093, 2.003, 5.675], [-1.941, 1.982, 7.002], [-2.025, 10.01, 6.997], [1.907, 6.05, 7.117], [-5.965, 5.979, 7.195], [-2.021, 6.034, 7.24], [-1.992, 3.87, 8.522], [1.992, 4.036, 8.561], [2.031, 8.115, 8.56], [-6.014, 3.859, 8.561], [-1.919, 8.179, 8.62], [-3.968, 8.808, 9.92], [-0.006, 3.739, 10.043], [-4.004, 3.444, 10.04], [0.049, 8.786, 10.097], [-4.024, 11.551, 10.098], [1.442, 6.124, 10.788], [-2.141, 5.788, 10.999], [-6.004, 5.627, 11.163], [-1.605, 2.109, 11.77], [-4.055, 7.86, 12.544], [-0.873, 8.912, 13.057], [-4.447, 10.93, 13.409], [0.076, 5.685, 13.634], [-2.945, 4.203, 14.162], [0.901, 2.041, 14.268], [-2.094, 1.3, 15.004], [-5.874, 3.254, 15.118], [-1.455, 7.428, 15.897], [2.621, 5.405, 16.1], [-0.528, 4.089, 16.513], [-4.562, 6.082, 16.56], [-0.087, 10.074, 17.655], [3.96, 8.09, 17.557], [0.674, 6.757, 18.139], [-3.283, 8.748, 18.296], [-2.584, 5.076, 19.046], [1.449, 3.059, 19.067], [-1.502, 2.177, 19.711], [-5.533, 4.207, 19.726], [-0.84, 8.608, 20.754], [3.136, 6.609, 20.648], [-0.03, 5.208, 21.183], [-3.997, 7.2, 21.25], [-3.5, 3.269, 22.18], [0.545, 1.185, 22.219], [1.343, 7.91, 22.914], [-2.772, 9.961, 22.89]]}, "structure_relaxed_in_r2scan": {"lattice_angstrom": [[4.013, 8.027, 0.0], [-8.027, 4.013, 0.0], [-4.668, -1.015, 39.924]], "species": ["Bi", "Bi", "Bi", "Bi", "Bi", "Ca", "Ca", "Bi", "Ca", "Ca", "Ca", "Ge", "Ge", "Ge", "Ge", "Ge", "Ge", "Ge", "Ge", "Ge", "Ge", "Ge", "Ge", "Ge", "Ge", "Ge", "Ge", "Ge", "Ge", "Ge", "Ge", "Ge", "Ge", "Ge", "Ge", "Ge", "Ge", "Ge", "Ge", "Ge", "Ge", "Ge", "Ge", "Ge", "Ge", "Ge", "Ge", "Ge", "Ge", "Ge", "Ge", "Ge", "Ge", "Ge", "Ge", "Ge", "Ge", "Ge", "Ge", "Ge", "Ge", "Ge", "Ge", "Ge", "Ge", "Ge", "Ge", "Ge", "Ge", "Ge", "Ge", "Ge", "Ge", "Ge", "Ge", "Ge", "Ge", "Ge", "Ge", "Ge", "Ge", "Ge", "Ge", "Ge", "Ge", "Ge", "Ge", "Ge", "Ge", "Ge", "Ge", "Ca", "Ca", "Ca", "Ca", "Bi", "Ca", "Ca", "Bi", "Bi", "Bi", "Bi", "Bi", "Bi", "Bi", "Ca", "Ca", "Ca", "Ca", "Bi", "Bi", "Bi", "Bi", "Bi", "Bi", "Bi", "Bi", "Ca", "Ca", "Ca", "Ca", "Bi", "Bi"], "cartesian_positions_angstrom": [[-1.417, 9.323, -16.227], [2.645, 7.084, -16.169], [-4.29, 8.128, -15.57], [-0.327, 6.339, -15.553], [-3.796, 4.91, -13.984], [1.187, 9.373, -14.244], [-6.79, 3.508, -14.072], [0.182, 2.478, -13.845], [-2.106, 7.761, -13.165], [1.999, 5.078, -13.063], [-1.661, 4.067, -11.907], [-4.148, 6.479, -11.557], [-0.039, 9.344, -11.428], [-3.97, 10.606, -11.402], [0.039, 1.235, -11.322], [0.013, 6.664, -11.297], [-5.988, 5.933, -10.019], [-1.99, 10.031, -9.981], [-2.052, 1.796, -9.959], [-2.118, 6.192, -9.953], [2.038, 6.138, -9.924], [1.986, 3.998, -8.632], [-2.009, 4.005, -8.627], [-5.912, 3.993, -8.52], [-2.099, 8.103, -8.455], [2.033, 7.998, -8.362], [-0.004, 4.011, -7.176], [-3.953, 4.004, -7.097], [-4.098, 8.036, -7.088], [-7.937, 4.014, -7.076], [-0.046, 8.028, -7.071], [0.007, 10.036, -5.666], [-4.011, 6.021, -5.682], [-4.019, 10.036, -5.665], [0.012, 2.026, -5.691], [-0.013, 5.998, -5.692], [2.007, 6.02, -4.257], [-2.007, 2.007, -4.257], [-2.007, 6.02, -4.257], [-2.007, 10.033, -4.257], [-6.02, 6.02, -4.257], [2.007, 8.027, -2.838], [-2.007, 4.013, -2.838], [-2.007, 8.027, -2.838], [-6.02, 4.013, -2.838], [-6.02, 8.027, -2.838], [-4.013, 8.027, -1.419], [0.0, 0.0, -1.419], [0.0, 4.013, -1.419], [0.0, 8.027, -1.419], [-4.013, 4.013, -1.419], [-4.013, 10.033, 0.0], [0.0, 2.007, 0.0], [0.0, 6.02, 0.0], [0.0, 10.033, 0.0], [-4.013, 6.02, 0.0], [-2.007, 6.02, 1.419], [-2.007, 10.033, 1.419], [-6.02, 6.02, 1.419], [2.007, 6.02, 1.419], [-2.007, 2.007, 1.419], [-2.007, 8.027, 2.838], [-6.02, 4.013, 2.838], [-6.02, 8.027, 2.838], [2.007, 8.027, 2.838], [-2.007, 4.013, 2.838], [0.0, 4.013, 4.257], [0.0, 8.027, 4.257], [-4.013, 4.013, 4.257], [-4.013, 8.027, 4.257], [0.0, 0.0, 4.257], [-0.064, 6.027, 5.69], [0.019, 10.025, 5.642], [-3.993, 6.02, 5.713], [-4.08, 10.036, 5.673], [0.064, 2.003, 5.674], [-1.961, 1.981, 7.013], [-2.023, 10.017, 6.987], [1.914, 6.048, 7.106], [-5.976, 5.976, 7.165], [-2.026, 6.017, 7.213], [-2.01, 3.876, 8.515], [1.983, 4.028, 8.531], [2.012, 8.098, 8.55], [-6.008, 3.866, 8.541], [-1.932, 8.17, 8.586], [-3.977, 8.788, 9.884], [-0.025, 3.762, 9.988], [-4.015, 3.431, 10.03], [0.026, 8.772, 10.069], [-4.028, 11.529, 10.046], [1.46, 6.076, 10.836], [-2.114, 5.779, 11.099], [-6.018, 5.658, 11.153], [-1.608, 2.1, 11.76], [-4.058, 7.884, 12.508], [-0.876, 8.912, 13.107], [-4.435, 10.932, 13.455], [0.111, 5.748, 13.654], [-2.843, 4.224, 14.112], [0.895, 2.111, 14.205], [-2.076, 1.299, 14.99], [-5.825, 3.361, 15.046], [-1.425, 7.453, 15.964], [2.616, 5.389, 16.116], [-0.518, 4.112, 16.541], [-4.524, 6.094, 16.577], [-0.091, 10.087, 17.66], [3.978, 8.066, 17.584], [0.713, 6.777, 18.121], [-3.28, 8.791, 18.321], [-2.589, 5.075, 19.037], [1.456, 3.06, 19.043], [-1.506, 2.182, 19.722], [-5.532, 4.189, 19.732], [-0.861, 8.588, 20.779], [3.138, 6.58, 20.716], [-0.03, 5.231, 21.155], [-4.006, 7.206, 21.243], [-3.5, 3.26, 22.175], [0.533, 1.181, 22.185], [1.313, 7.96, 22.949], [-2.736, 9.923, 22.885]]}}, {"contact_face": "(010)", "contact_strains_percent": [-0.9, -6.0], "area_angstrom2": 80.5, "formula": "Bi24Ca20Ge84", "electron_barrier_eV": 0.38, "hole_barrier_eV": 0.27, "interface_energy_J_per_m2": 0.05, "rough_electron_barriers_at_the_semiconductors_upper_and_lower_faces_from_the_field_in_its_middle_eV": [0.12, 0.64], "k_mesh": [4, 4, 1], "largest_force_eV_per_angstrom": 0.068, "relaxation_settled": true, "thickest_mixed_layer_angstrom": 0.7, "contact_atoms": 44, "contact_atoms_over_3.6_angstrom_from_the_semiconductors": 27, "structure_from_the_learned_potential": {"lattice_angstrom": [[4.013, 8.027, 0.0], [-8.027, 4.013, 0.0], [0.927, -5.089, 41.098]], "species": ["Bi", "Bi", "Bi", "Bi", "Bi", "Bi", "Ca", "Bi", "Bi", "Ca", "Ca", "Ca", "Ge", "Ge", "Ge", "Ge", "Ca", "Ca", "Ge", "Ge", "Ge", "Ge", "Ge", "Ge", "Ge", "Ge", "Ge", "Ge", "Ge", "Ge", "Ge", "Ge", "Ge", "Ge", "Ge", "Ge", "Ge", "Ge", "Ge", "Ge", "Ge", "Ge", "Ge", "Ge", "Ge", "Ge", "Ge", "Ge", "Ge", "Ge", "Ge", "Ge", "Ge", "Ge", "Ge", "Ge", "Ge", "Ge", "Ge", "Ge", "Ge", "Ge", "Ge", "Ge", "Ge", "Ge", "Ge", "Ge", "Ge", "Ge", "Ge", "Ge", "Ge", "Ge", "Ge", "Ge", "Ge", "Ge", "Ge", "Ge", "Ge", "Ge", "Ge", "Ge", "Ge", "Ge", "Ge", "Ge", "Ge", "Ge", "Ge", "Ge", "Ge", "Ca", "Ca", "Ge", "Ge", "Ge", "Ge", "Ge", "Bi", "Ca", "Bi", "Ca", "Ca", "Ca", "Bi", "Bi", "Bi", "Bi", "Bi", "Bi", "Ca", "Ca", "Ca", "Ca", "Bi", "Bi", "Bi", "Bi", "Bi", "Bi", "Bi", "Bi", "Ca", "Ca", "Ca", "Ca"], "cartesian_positions_angstrom": [[-2.321, 5.465, -17.327], [1.667, 3.476, -17.096], [3.643, 7.241, -16.323], [-0.354, 9.417, -17.057], [-3.264, 3.75, -14.891], [2.755, 5.84, -13.652], [-2.119, 10.614, -13.947], [0.464, 1.573, -13.714], [-1.426, 7.56, -14.818], [-4.566, 6.666, -14.468], [-0.152, 4.623, -14.341], [1.424, 8.712, -13.963], [-4.027, 5.316, -11.558], [0.11, 2.874, -11.247], [-3.926, 2.692, -11.568], [-0.05, 5.43, -11.413], [-3.881, 8.194, -11.158], [3.886, 7.883, -11.061], [-1.918, 10.143, -10.165], [1.96, 5.9, -10.033], [-5.924, 6.042, -9.942], [-2.041, 5.867, -10.007], [-2.019, 2.175, -10.036], [-1.933, 8.055, -8.687], [1.935, 8.029, -8.655], [-6.039, 3.992, -8.534], [-5.955, 8.035, -8.448], [-2.02, 4.017, -8.419], [-0.008, 8.034, -7.156], [3.954, 8.023, -7.155], [-3.907, 8.058, -7.121], [-4.053, 4.024, -7.065], [0.025, 3.988, -7.065], [-0.01, 10.026, -5.684], [-4.004, 6.05, -5.68], [-4.009, 10.051, -5.688], [-0.004, 1.978, -5.676], [0.006, 6.026, -5.692], [2.007, 6.02, -4.257], [-2.007, 2.007, -4.257], [-2.007, 6.02, -4.257], [-2.007, 10.033, -4.257], [-6.02, 6.02, -4.257], [2.007, 8.027, -2.838], [-2.007, 4.013, -2.838], [-2.007, 8.027, -2.838], [-6.02, 4.013, -2.838], [-6.02, 8.027, -2.838], [-4.013, 8.027, -1.419], [0.0, 0.0, -1.419], [0.0, 4.013, -1.419], [0.0, 8.027, -1.419], [-4.013, 4.013, -1.419], [-4.013, 10.033, 0.0], [0.0, 2.007, 0.0], [0.0, 6.02, 0.0], [0.0, 10.033, 0.0], [-4.013, 6.02, 0.0], [-2.007, 6.02, 1.419], [-2.007, 10.033, 1.419], [-6.02, 6.02, 1.419], [2.007, 6.02, 1.419], [-2.007, 2.007, 1.419], [-2.007, 8.027, 2.838], [-6.02, 4.013, 2.838], [-6.02, 8.027, 2.838], [2.007, 8.027, 2.838], [-2.007, 4.013, 2.838], [0.0, 4.013, 4.257], [0.0, 8.027, 4.257], [-4.013, 4.013, 4.257], [-4.013, 8.027, 4.257], [0.0, 0.0, 4.257], [-0.0, 6.021, 5.686], [0.008, 10.025, 5.704], [-4.029, 6.013, 5.67], [-4.011, 10.031, 5.673], [-0.004, 2.021, 5.684], [-6.027, 6.058, 7.088], [2.015, 6.066, 7.103], [-2.018, 9.961, 7.105], [-2.026, 5.969, 7.103], [-1.99, 2.008, 7.165], [-6.069, 3.999, 8.407], [2.033, 4.075, 8.503], [-2.083, 7.937, 8.557], [2.044, 8.016, 8.621], [-2.011, 4.023, 8.641], [-0.067, 7.975, 10.018], [-7.864, 3.963, 10.07], [-4.11, 8.061, 10.082], [-4.279, 4.037, 10.03], [0.222, 4.06, 10.137], [-1.995, 1.992, 10.919], [-2.101, 5.947, 11.09], [-0.903, 9.981, 11.377], [0.81, 6.13, 11.541], [0.745, 1.981, 11.575], [-4.828, 6.042, 11.572], [-3.592, 10.009, 11.601], [-3.31, 2.042, 13.743], [2.113, 6.994, 14.109], [-0.903, 5.979, 14.065], [-2.192, 8.977, 14.285], [-0.142, 2.909, 14.362], [-4.054, 5.023, 14.41], [-5.128, 7.963, 15.202], [-7.089, 3.959, 15.232], [-0.114, 7.776, 16.68], [-2.052, 3.903, 16.794], [-4.101, 9.868, 17.531], [-6.095, 5.923, 17.45], [0.72, 4.959, 17.991], [-2.922, 6.746, 17.877], [-1.254, 0.93, 17.66], [-4.923, 2.816, 17.65], [-1.182, 5.997, 20.662], [-5.057, 7.917, 20.461], [-3.109, 1.796, 20.229], [-7.208, 3.93, 20.171], [1.869, 6.874, 21.052], [-2.077, 9.117, 21.128], [-0.14, 2.946, 20.822], [-4.153, 4.83, 20.569], [-0.569, 7.328, 23.648], [-4.33, 9.188, 23.776], [-2.505, 3.498, 23.234], [-6.203, 5.394, 23.21]]}, "structure_relaxed_in_r2scan": {"lattice_angstrom": [[4.013, 8.027, 0.0], [-8.027, 4.013, 0.0], [0.886, -5.147, 41.142]], "species": ["Bi", "Bi", "Bi", "Bi", "Bi", "Bi", "Ca", "Bi", "Bi", "Ca", "Ca", "Ca", "Ge", "Ge", "Ge", "Ge", "Ca", "Ca", "Ge", "Ge", "Ge", "Ge", "Ge", "Ge", "Ge", "Ge", "Ge", "Ge", "Ge", "Ge", "Ge", "Ge", "Ge", "Ge", "Ge", "Ge", "Ge", "Ge", "Ge", "Ge", "Ge", "Ge", "Ge", "Ge", "Ge", "Ge", "Ge", "Ge", "Ge", "Ge", "Ge", "Ge", "Ge", "Ge", "Ge", "Ge", "Ge", "Ge", "Ge", "Ge", "Ge", "Ge", "Ge", "Ge", "Ge", "Ge", "Ge", "Ge", "Ge", "Ge", "Ge", "Ge", "Ge", "Ge", "Ge", "Ge", "Ge", "Ge", "Ge", "Ge", "Ge", "Ge", "Ge", "Ge", "Ge", "Ge", "Ge", "Ge", "Ge", "Ge", "Ge", "Ge", "Ge", "Ca", "Ca", "Ge", "Ge", "Ge", "Ge", "Ge", "Bi", "Ca", "Bi", "Ca", "Ca", "Ca", "Bi", "Bi", "Bi", "Bi", "Bi", "Bi", "Ca", "Ca", "Ca", "Ca", "Bi", "Bi", "Bi", "Bi", "Bi", "Bi", "Bi", "Bi", "Ca", "Ca", "Ca", "Ca"], "cartesian_positions_angstrom": [[-2.336, 5.432, -17.346], [1.667, 3.447, -17.103], [3.63, 7.183, -16.267], [-0.352, 9.417, -17.072], [-3.27, 3.73, -14.912], [2.761, 5.876, -13.536], [-2.112, 10.616, -13.85], [0.497, 1.6, -13.662], [-1.396, 7.58, -14.847], [-4.553, 6.69, -14.435], [-0.13, 4.631, -14.312], [1.448, 8.72, -13.928], [-4.009, 5.322, -11.54], [0.095, 2.878, -11.206], [-3.905, 2.695, -11.54], [-0.11, 5.451, -11.406], [-3.915, 8.199, -11.063], [3.898, 7.895, -11.006], [-1.904, 10.137, -10.161], [1.921, 5.927, -10.055], [-5.927, 6.037, -9.934], [-2.062, 5.866, -9.967], [-2.014, 2.168, -10.001], [-1.936, 8.057, -8.655], [1.924, 8.012, -8.623], [-6.025, 3.988, -8.523], [-5.969, 8.056, -8.455], [-2.029, 4.016, -8.403], [-0.013, 8.028, -7.132], [3.962, 8.022, -7.156], [-3.929, 8.062, -7.123], [-4.048, 4.016, -7.052], [0.021, 3.986, -7.067], [-0.015, 10.023, -5.673], [-4.005, 6.049, -5.682], [-4.01, 10.05, -5.689], [-0.004, 1.978, -5.68], [0.008, 6.02, -5.688], [2.007, 6.02, -4.257], [-2.007, 2.007, -4.257], [-2.007, 6.02, -4.257], [-2.007, 10.033, -4.257], [-6.02, 6.02, -4.257], [2.007, 8.027, -2.838], [-2.007, 4.013, -2.838], [-2.007, 8.027, -2.838], [-6.02, 4.013, -2.838], [-6.02, 8.027, -2.838], [-4.013, 8.027, -1.419], [0.0, 0.0, -1.419], [0.0, 4.013, -1.419], [0.0, 8.027, -1.419], [-4.013, 4.013, -1.419], [-4.013, 10.033, 0.0], [0.0, 2.007, 0.0], [0.0, 6.02, 0.0], [0.0, 10.033, 0.0], [-4.013, 6.02, 0.0], [-2.007, 6.02, 1.419], [-2.007, 10.033, 1.419], [-6.02, 6.02, 1.419], [2.007, 6.02, 1.419], [-2.007, 2.007, 1.419], [-2.007, 8.027, 2.838], [-6.02, 4.013, 2.838], [-6.02, 8.027, 2.838], [2.007, 8.027, 2.838], [-2.007, 4.013, 2.838], [0.0, 4.013, 4.257], [0.0, 8.027, 4.257], [-4.013, 4.013, 4.257], [-4.013, 8.027, 4.257], [0.0, 0.0, 4.257], [-0.006, 6.021, 5.687], [0.01, 10.025, 5.703], [-4.026, 6.009, 5.664], [-4.014, 10.031, 5.665], [-0.002, 2.026, 5.673], [-6.025, 6.059, 7.07], [2.015, 6.045, 7.089], [-2.023, 9.984, 7.09], [-2.034, 5.995, 7.097], [-1.978, 2.002, 7.144], [-6.062, 4.011, 8.387], [2.028, 4.064, 8.49], [-2.088, 7.964, 8.536], [2.054, 8.012, 8.574], [-2.005, 4.025, 8.612], [-0.05, 7.987, 9.959], [-7.859, 3.964, 10.032], [-4.116, 8.068, 10.054], [-4.263, 4.026, 9.994], [0.214, 4.073, 10.116], [-1.985, 1.972, 10.869], [-2.099, 5.986, 11.03], [-0.881, 9.974, 11.331], [0.801, 6.164, 11.494], [0.754, 1.983, 11.535], [-4.829, 6.026, 11.532], [-3.584, 10.014, 11.567], [-3.276, 2.061, 13.686], [2.086, 6.986, 14.11], [-0.917, 5.996, 13.997], [-2.165, 8.999, 14.289], [-0.108, 2.936, 14.348], [-4.059, 5.037, 14.412], [-5.101, 7.993, 15.25], [-7.128, 3.929, 15.261], [-0.13, 7.773, 16.718], [-2.049, 3.893, 16.715], [-4.085, 9.87, 17.63], [-6.109, 5.896, 17.446], [0.671, 4.958, 17.99], [-2.912, 6.691, 17.896], [-1.284, 0.969, 17.639], [-4.867, 2.836, 17.66], [-1.181, 5.989, 20.725], [-5.018, 7.924, 20.518], [-3.079, 1.789, 20.226], [-7.199, 3.936, 20.189], [1.859, 6.923, 21.026], [-2.018, 9.184, 21.107], [-0.12, 3.002, 20.801], [-4.144, 4.88, 20.589], [-0.644, 7.264, 23.74], [-4.344, 9.096, 23.861], [-2.569, 3.457, 23.237], [-6.216, 5.326, 23.242]]}}], "notes_on_the_results": {"notes": ["at electron barriers under 0.28 eV the Fermi level is inside r²SCAN's own conduction band, whose electrons may hold the barrier up", "at hole barriers under 0.02 eV the Fermi level is inside r²SCAN's own valence band, whose holes may hold the barrier up", "the search could add or remove atoms at the chemical potentials given, as if from a reservoir, and the interface energy includes what that gained; had the two crystals been their only source, with pure elements left over, the same cells would give 0.79 J/m², or less if those elements reacted in turn"]}, "run_times": ["structure search with the learned potential PET-MAD, 2 runs (123 to 128 atoms): 631 to 782 s each on 16 vCPUs (AMD EPYC).", "r²SCAN relaxation in our DFT code, 2 runs (123 to 128 atoms): 145 to 159 s each on 16 vCPUs (AMD EPYC, Intel Xeon).", "r²SCAN single point in our DFT code (123 atoms): 403 s on 60 vCPUs (Intel Xeon).", "r²SCAN single point in our DFT code (128 atoms): 111 s on 60 vCPUs (Intel Xeon)."]}